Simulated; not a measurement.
{"formula": "MgZn3Se4", "space_group": "P-43m", "property": "point defect", "of": {"defect": "Sm on Zn's site"}, "method": {"name": "HSE06 supercell at one k-point, with the atoms relaxed from where r²SCAN left them after a search in PBEsol, and corrected for its size, with r²SCAN's changes of energy in a larger supercell of 96 atoms, with the 4f electrons of Sm held in the core, as many as Sm³⁺ has", "program": "VASP 6.6.1, with our DFT code for the band gap and the permittivities, and pydefect 0.10.1 for the correction", "known_error": "This sort of defect wasn't checked systematically, but donors' levels deeper than 0.1 eV were 0.3 eV from measured ones on average, and anion vacancies' 0.5 eV; any level at which the 4f shell of Sm gains or loses an electron is missing, and so is any charge that needs one; those tests had no larger supercell and no relaxation in the hybrid."}, "notes": ["The 4f electrons of Sm are held in the core, so any band edge, level or trapping that they would bring is left out.", "Only the nearest neighbours are listed, so longer bonds may be left out.", "The remaining notes are on the crystal's structure and ground state.", "The gap in r²SCAN is typically 20 to 30% too narrow, by our tests."], "caution": "Some of these results are doubtful; see the notes after them.", "values": {"host_band_gap_eV": 2.63, "stable_charges": [1, 0], "transition_levels": [{"charges": "+1/0", "above_valence_band_eV": 2.61, "below_conduction_band_eV": 0.03, "kind": "shallow donor"}]}, "structure": {"cell": {"a": 5.738}, "sites": [["Mg", "1a", 0, 0, 0], ["Zn", "3c", 0, 0.5, 0.5], ["Se", "4e", 0.2562, 0.2562, 0.2562]], "relaxed_in": "r²SCAN", "starting_structure": "an ordered model of a disordered alloy, made by putting other elements into a structure from the Materials Project or the Crystallography Open Database and relaxing it with the learned potential PET-OMat"}, "ground_state": {"method": "r²SCAN", "program": "our DFT code", "energy_above_hull_meV_per_atom": 14, "magnetic_order": "none"}, "notes_on_the_results": {"notes": ["Charges from +1 to −3 were calculated, in a supercell of 48 atoms whose images lie 9.9 Å apart. There, at one mean-value k-point, away from Γ, VASP relaxed 14 defect structures with PBEsol, and then, with r²SCAN, the best at each charge that the defect held. A relaxation stops, often at its first step in the second functional, once it is predicted to gain under 4 meV more in the first or 8 meV in the second, and that gain is counted. One that runs out of steps may have up to 50 meV left. The size correction (after Kumagai and Oba) uses a static permittivity of 8.8.", "VASP then relaxed the perfect cell and five of the defect's structures in HSE06, on the same lattice. The perfect cell's atoms moved by up to 0.01 Å, which gained 0.00 eV, and the defect's structures were given the same moves beforehand. The valence-band top is the perfect cell's highest level, moved by r²SCAN's step from its k-point to the true top, and the gap of 2.6 eV is HSE06's by our DFT code.", "With r²SCAN, VASP also relaxed the states that are stable or nearly so in a larger supercell, of 96 atoms whose images lie 14.1 Å apart, and corrected them likewise. That changed their energies by −0.04 eV at +1. HSE06 wasn't run in that cell, and its energies at those charges are given the same changes.", "As the Fermi level rises through the gap, the defect's charge goes from +1 to 0. (+1/0) is shallow: no deeper state of its electron was found, and a hydrogen-like model with a calculated band mass of 0.16 free-electron masses binds it by roughly 0.028 eV. No negative state was found to be stable in the gap (though the crossing (+1/−1) lies only 0.42 eV inside the conduction band).", "Counting from the valence-band top, the study from r²SCAN's energies, in the same gap, has (+1/0) shallow, about 0.028 eV from the conduction-band bottom by a hydrogen-like model.", "At a charge of +1, it has 4 Se at 2.74 Å, where Zn had 4 Se at 2.47 Å.", "The defect's own relaxation in HSE06 gained 0.01 eV at +1, 0.04 eV at 0, 0.02 eV at −1, 0.02 eV at −2 and 0.03 eV at −3.", "A shallow level's depth isn't the hybrid's own, since the model takes its mass and permittivity from the study in r²SCAN. HSE06 often makes so wide a gap too narrow, by a few tenths of an eV or, in the widest, by over 2 eV, so levels may lie further from one edge or both than is given, and one just inside the true gap may be missed.", "Another form of this crystal is 2 meV per atom lower, so this one may be unstable to a distortion that this supercell can't hold."]}, "run_times": {"this_property": ["Our DFT code, r²SCAN single point (8 atoms, 54 k-points): 3 s on 4 vCPUs (AMD EPYC 9R45).", "Our DFT code, HSE06 single point (8 atoms, 54 k-points): 18 s on 16 vCPUs (AMD EPYC).", "Our DFT code, r²SCAN single point with band energies (8 atoms, 5×5×5 k-mesh, bands at 4 k-points): 8 s on 4 vCPUs (AMD EPYC).", "Our DFT code, r²SCAN DFPT Γ-point phonons, permittivity and Born charges with their ground state (8 atoms, 5×5×5 k-mesh, further k-points of its own for the field's response): 76 s on 4 vCPUs (Intel Xeon 6975P-C).", "pydefect, finite-size charge corrections, 26 runs: 2 to 4 s each on 4 vCPUs, summing to 69 s.", "Its runs, timed or not, include those on the perfect crystal, and the semilocal search for the defect's structures."]}}